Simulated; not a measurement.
{"formula": "Ba3MnU2S9", "space_group": "P-3m1", "property": "relaxed structure and formation energy", "method": {"name": "r²SCAN+rVV10", "program": "dft", "known_error": "On compounds of Pa to Cm in our tests, with or without rVV10, it missed over 50 measured formation enthalpies by 0.07 to 0.08 eV per atom and 147 volumes by 2.2% on average. Its competing phases and elements may have used any of our builds. Put on one zero, their energies agreed within 0.13 meV per atom in nine of ten, but about one magnetic run in fifty ended in another state."}, "notes": ["A learned potential took the relaxation's first steps, and DFT finished it. No distortion of lower symmetry was looked for, except any that an order of spins or orbitals brings, so the crystal may be unstable against one.", "The values with spin–orbit coupling rest on a further run, with no atom moved and the spins started along c. All the others leave it out. With Pa to Cm we haven't tested the coupling's effect on the formation energy against measurement, and it can differ much between functionals and between programs.", "The hull is built from a list of measured and predicted phases of these elements, in the same method. Most of those were relaxed by a learned potential and then loosely by DFT, which in a few left the potential's cell as it was.", "In our tests the cohesive energies of 22 transition metals missed by 0.4 eV per atom on average, and a compound carries its elements' errors in proportion.", "In our tests the cohesive energies of Th to Cm missed by up to 1 eV per atom.", "A label such as Ba1 counts that element's sites, in the structure's order.", "Our list of phases has no other structure of this formula, so none was compared.", "A partly filled 5f shell has several states in r²SCAN, and a calculation can end in one that is up to 0.1 eV per atom above the lowest, with another gap and another ranking of the magnetic orders.", "The moments on uranium are the spins alone, without the orbital moment, which opposes the spin and is usually as large or larger. The real moments on uranium, and their order, may be quite different, or they may vanish.", "Uranium has no stable isotope, so this crystal is radioactive.", "Its gap is called direct or indirect in the zone of the magnetic cell, which is twice as large as the crystal's primitive cell and folds its bands. r²SCAN puts the filled 5f levels of uranium too high and the empty ones too low, so the real gap may be much wider than r²SCAN's.", "r²SCAN+rVV10 can choose the wrong magnetic order, or give one to a crystal that really has none."], "values": {"formation_energy_eV_per_atom": -1.934, "energy_above_hull_meV_per_atom": 0, "cohesive_energy_eV_per_atom": 5.26, "band_gap_eV": 0.96, "gap_is_direct": true, "least_direct_gap_eV": 0.96, "density_g_per_cm3": 5.25, "volume_Å3_per_atom": 25.97, "magnetic_order": "antiferromagnetic", "kind_of_order_is_decided_in_this_method": true, "net_moment_μB_per_formula_unit": 0.0, "formation_energy_with_spin_orbit_eV_per_atom": -1.945, "band_gap_with_spin_orbit_eV": 0.92, "dimensions_of_bonding": 3, "is_polar": false, "nearest_neighbours_Å": {"Mn–S": 2.46, "U–S": 2.53, "Ba–S": 3.51}, "neighbours": {"Ba1": "12 S (6 at 3.57 and 6 at 3.59 Å) [BaS₁₂ cuboctahedron]", "Ba2": "12 S (3 at 3.51, 6 at 3.57 and 3 at 3.67 Å) [BaS₁₂ cuboctahedron]", "Mn": "6 S at 2.46 Å [MnS₆ octahedron]", "U": "6 S (3 at 2.53 and 3 at 2.61 Å) [US₆ octahedron, angles 86 to 93°]", "S1": "2 U at 2.61 Å (180° apart) and 4 Ba (2 at 3.57 and 2 at 3.67 Å)", "S2": "1 Mn at 2.46 Å, 1 U at 2.53 Å and 4 Ba (1 at 3.51, 2 at 3.57 and 1 at 3.59 Å)"}, "lowest_mixture_of_other_formulas": [{"formula": "BaU2S5", "space_group": "P2_1/c", "share_of_atoms": 0.356, "formation_energy_eV_per_atom": -2.038, "structure_is_from": "the Materials Project"}, {"formula": "Ba3MnUS6", "space_group": "R-3c", "share_of_atoms": 0.326, "formation_energy_eV_per_atom": -2.106, "structure_is_from": "the Materials Project"}, {"formula": "BaMnS3", "space_group": "Pnma", "share_of_atoms": 0.185, "formation_energy_eV_per_atom": -1.518, "structure_is_from": "OQMD"}, {"formula": "Ba2US6", "space_group": "P4_2/nmc", "share_of_atoms": 0.133, "formation_energy_eV_per_atom": -1.781, "structure_is_from": "the Materials Project"}], "energy_above_that_mixture_meV_per_atom": -4}, "structure": {"cell": {"a": 7.142, "c": 8.816}, "sites": [["Ba", "1a", 0, 0, 0], ["Ba", "2d", "1/3", "2/3", 0.3438], ["Mn", "1b", 0, 0, 0.5], ["U", "2d", "1/3", "2/3", 0.8188], ["S", "3e", 0.5, 0, 0], ["S", "6i", 0.1621, 0.8379, 0.6618]], "relaxed_in": "r²SCAN+rVV10", "before_relaxation": {"source": "a calculated one from the Alexandria database", "space_group": "P-3m1", "cell": {"a": 7.186, "c": 8.863}, "sites": [["Ba", "1a", 0, 0, 0], ["Ba", "2d", "1/3", "2/3", 0.3439], ["Mn", "1b", 0, 0, 0.5], ["U", "2d", "1/3", "2/3", 0.8187], ["S", "3e", 0.5, 0, 0], ["S", "6i", 0.1621, 0.8379, 0.6615]]}}, "notes_on_the_results": {"notes": ["Through its 12 S, Ba1 shares faces with 6 Ba, 2 Mn and 6 U, and corners with 12 Ba. Through its 12 S, Ba2 shares faces with 6 Ba, 3 Mn and 5 U, and corners with 12 Ba. Through its 6 S, Mn shares faces with 8 Ba, and corners with 6 U. Through its 6 S, U shares faces with 8 Ba, and corners with 3 Mn and 3 U (U–S–U 180°).", "The formation energy is relative to bcc Ba, antiferromagnetic δ-Mn (lower in r²SCAN+rVV10 than its usual form), α-U and orthorhombic S₈."]}, "run_times": {"relaxation_and_ground_state": ["The learned potential PET-OMat, first guess at the structure, which DFT may not use (15 atoms): 15 s on 4 vCPUs (AMD EPYC).", "r²SCAN+rVV10 single point (15 atoms, 36 k-points, spin-polarised): 25 s on 4 vCPUs (Intel Xeon).", "r²SCAN+rVV10 single point, 10 runs (spin-polarised): from 8 s (15 atoms, 4×4×4 k-mesh, light settings) to 42 s (30 atoms, 81 k-points) on 16 vCPUs, summing to 3.9 min.", "r²SCAN+rVV10 relaxation (15 atoms, 4×4×4 k-mesh, spin-polarised, 5 steps): 69 s on 16 vCPUs (Intel Xeon).", "r²SCAN+rVV10 single point (15 atoms, 4×4×4 k-mesh, spin-polarised, light settings): 17 s on 16 vCPUs (Intel Xeon).", "r²SCAN+rVV10 single point with band energies, 3 runs (30 atoms, spin-polarised): from 26 s (36 k-points, bands at 9 k-points) to 99 s (81 k-points, bands at 33 k-points) on 16 vCPUs (Intel Xeon), summing to 3.5 min.", "r²SCAN+rVV10+SOC single point with band energies (30 atoms, 36 k-points, bands at 9 k-points): 87 s on 16 vCPUs (Intel Xeon).", "Together these used 2.8 vCPU-hours."]}}